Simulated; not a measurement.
{"material": "amorphous Sb₇S₅₀Te₄₃", "nominal_atomic_percent": {"S": 50.0, "Sb": 7.0, "Te": 43.0}, "how_its_cells_were_made": "A learned potential (a NEP) cooled 6 melts of about 99 atoms (starting temperature 1200 K) at 0.7 K/ps, under 0.3 GPa, and another, PET-MAD, annealed them. VASP, in r²SCAN+rVV10 without spin, then relaxed each glass's atoms and volume at 0 K. The melts were cooled under a load, which was chosen to bring six trial glasses near their measured densities. So fast a quench leaves more disorder than a real glass has, and the composition may really crystallise or unmix.", "cell": "Number 1 of 6. One cell's values scatter about the glass's.", "atoms_in_the_cell": {"S": 49, "Sb": 6, "Te": 42}, "structure": {"method": "A learned potential's quench, last relaxed in r²SCAN+rVV10 by our DFT code.", "cubic_cell_side_angstrom": 14.349, "positions_angstrom": {"S": [[3.09, 6.6, 13.28], [7.44, 0.82, 2.21], [5.01, 6.61, 8.41], [2.18, 0.34, 7.64], [3.28, 3.89, 7.12], [7.86, 1.94, 7.11], [13.29, 1.22, 13.41], [13.26, 6.42, 0.06], [6.25, 7.45, 11.84], [13.21, 13.87, 5.25], [3.17, 0.83, 11.71], [9.23, 9.13, 11.31], [8.83, 2.76, 13.64], [1.15, 5.16, 10.59], [8.32, 5.88, 7.92], [5.64, 3.61, 11.4], [9.47, 1.27, 6.08], [13.85, 7.73, 8.6], [10.53, 5.12, 3.04], [13.62, 11.27, 2.5], [8.04, 11.87, 2.84], [8.44, 12.56, 10.72], [13.12, 0.69, 3.56], [10.78, 8.83, 10.03], [0.66, 8.59, 11.89], [9.11, 6.34, 2.23], [6.0, 13.49, 7.97], [11.8, 11.62, 7.68], [9.42, 1.38, 12.21], [4.52, 5.67, 0.07], [4.92, 9.09, 0.65], [1.65, 12.09, 11.03], [13.76, 4.84, 1.22], [11.24, 13.69, 0.61], [7.89, 2.64, 2.96], [3.53, 1.12, 1.8], [2.61, 12.18, 2.45], [6.17, 0.26, 13.24], [8.39, 10.91, 8.35], [1.61, 8.7, 1.28], [4.36, 10.12, 3.92], [6.42, 3.98, 2.43], [13.06, 13.8, 12.39], [3.25, 9.04, 9.33], [9.67, 11.63, 4.08], [10.13, 5.32, 11.43], [7.0, 11.14, 13.11], [3.53, 12.11, 13.48], [13.02, 0.74, 6.9]], "Sb": [[4.27, 8.73, 12.65], [5.4, 11.49, 0.62], [4.75, 13.27, 11.67], [13.67, 6.75, 10.88], [1.91, 10.03, 3.47], [1.07, 9.95, 9.79]], "Te": [[3.98, 2.32, 10.03], [1.45, 11.17, 6.66], [7.65, 12.46, 6.53], [12.07, 6.63, 7.25], [13.58, 8.65, 1.47], [8.23, 13.34, 13.09], [1.84, 7.11, 5.41], [9.6, 9.35, 5.0], [4.5, 11.59, 8.38], [6.46, 9.82, 9.22], [6.55, 7.12, 4.36], [9.52, 5.3, 5.43], [4.73, 8.64, 5.79], [12.74, 10.12, 13.42], [4.83, 3.36, 13.62], [10.86, 0.47, 2.68], [13.94, 5.38, 5.56], [10.46, 3.99, 9.35], [8.25, 1.76, 9.79], [12.6, 2.39, 9.78], [13.15, 10.36, 6.16], [0.75, 2.18, 7.05], [10.55, 11.33, 0.25], [0.05, 3.36, 11.89], [1.48, 3.9, 0.15], [9.9, 7.95, 13.39], [0.73, 12.23, 0.89], [1.09, 1.09, 0.62], [2.89, 2.2, 3.78], [2.69, 6.01, 7.97], [9.88, 8.66, 2.21], [12.08, 10.99, 10.02], [6.45, 13.58, 3.91], [5.08, 1.62, 5.36], [14.3, 13.63, 10.3], [10.75, 4.18, 13.45], [7.39, 6.64, 13.76], [11.11, 3.12, 6.12], [6.32, 4.63, 7.73], [2.49, 13.49, 5.5], [5.23, 4.6, 4.53], [10.05, 13.98, 9.64]]}}, "density": {"method": "The volume that VASP's r²SCAN+rVV10 gave after the learned potential's quench.", "known_error": "It was about 4% under the measured density in 32 chalcogenide glasses and films.", "g_per_cm3": 4.31}, "thermal_conductivity": {"method": "Calculated by the harmonic theory of Allen and Feldman, in r²SCAN+rVV10 without spin, by our plane-wave PAW DFT code. That relaxed the cell's atoms again at its volume, to 0.003 eV/Å, and found its force constants by perturbation theory, at 300 eV and Γ. They were interpolated to 4×4×4 wavevectors, with the long-ranged forces of the Born charges. A mode's diffusivity sums its couplings to the others by the heat flux, and we gave that sum's delta function a Gaussian's standard deviation of 0.39 meV, which is four spacings of the lower half of the modes. The modes have Bose–Einstein statistics, and the structure is frozen at every temperature. Anharmonicity, the long free paths of sound waves, any electrons' heat and a film's interfaces are left out.", "known_error": "It usually reads low, and it failed its check on changes. For about 35 chalcogenide glasses and films at room temperature, it gave a median of about 0.75 of the measured value, and 0.6 to 1.15 for eight in ten. Most bulk selenides read about 0.7, as did Ge₂Sb₂Te₅, the best-measured film, while one laboratory's films and two Te-rich glasses mostly read high. It followed the changes among bulk Ge–Ga–Se glasses, but among like tellurides it did worse than assuming none. Other temperatures are unchecked, and many such glasses soften or crystallise below 600 K.", "at_300_k_w_per_m_k": 0.153, "along_x_y_and_z_at_300_k_w_per_m_k": [0.142, 0.178, 0.137], "by_temperature_w_per_m_k": {"100 K": 0.139, "150 K": 0.147, "200 K": 0.15, "250 K": 0.152, "300 K": 0.153, "400 K": 0.154, "500 K": 0.154, "600 K": 0.154}}, "run_times": ["r²SCAN+rVV10 relaxation, perturbation theory with a field and Allen–Feldman sums in our DFT code (97 atoms): 657 s on 16 vCPUs (AMD EPYC)."]}